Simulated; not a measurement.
{"formula": "C24H32N6NiO12", "space_group": "P-1", "property": "magnetic ground state among collinear orders", "method": {"name": "r²SCAN+rVV10", "program": "dft", "known_error": "On insulators without a U in our tests, it told rightly whether a magnet has a net moment or is an antiferromagnet in 124 of 135, missed measured ordered moments by 0.4 μB on average, and gave an order to 9 of 22 that really have none. Its competing phases and elements may have used any of our builds. Put on one zero, their energies agreed within 0.13 meV per atom in nine of ten, but about one magnetic run in fifty ended in another state."}, "notes": ["The moments are spins alone, and a site's is that within a sphere whose radius is about 0.4 of its atom's shortest bond.", "A label such as N1 counts that element's sites, in the structure's order.", "Without a U, the gap in r²SCAN+rVV10 of a compound with moments on an open d shell can be several times too narrow."], "caution": "Some of these results are doubtful; see the notes after them.", "structure": {"cell": {"a": 8.443, "b": 8.703, "c": 9.613, "alpha": 85.36, "beta": 67.56, "gamma": 86.84}, "sites": [["N", "2i", 0.1203, 0.103, 0.1253], ["N", "2i", 0.4796, 0.209, 0.7049], ["N", "2i", 0.483, 0.7559, 0.5467], ["H", "2i", -0.0191, 0.4693, 0.6614], ["H", "2i", 0.0371, 0.7976, 0.6714], ["H", "2i", 0.0251, 0.3186, 0.0793], ["H", "2i", 0.076, 0.0368, 0.3554], ["H", "2i", 0.109, 0.3337, 0.7195], ["H", "2i", 0.1329, 0.3552, 0.5265], ["H", "2i", 0.2157, 0.2604, 0.939], ["H", "2i", 0.2258, 0.5307, 0.83], ["H", "2i", 0.2918, 0.5742, 0.3616], ["H", "2i", 0.3323, 0.0214, 0.1824], ["H", "2i", 0.3313, 0.5788, 0.0675], ["H", "2i", 0.3753, 0.0559, -0.0119], ["H", "2i", 0.3813, 0.1352, 0.7259], ["H", "2i", 0.4214, 0.1645, 0.4768], ["H", "2i", 0.4493, 0.7252, 0.7715], ["H", "2i", 0.4778, 0.7712, 0.2121], ["Ni", "1a", 0, 0, 0], ["C", "2i", 0.0064, 0.0883, 0.287], ["C", "2i", 0.1096, 0.4162, 0.6276], ["C", "2i", 0.1543, 0.0028, 0.6807], ["C", "2i", 0.1496, 0.2618, 0.0611], ["C", "2i", 0.2462, 0.3634, 0.1209], ["C", "2i", 0.2387, 0.5379, 0.5985], ["C", "2i", 0.256, 0.843, 0.0773], ["C", "2i", 0.2801, 0.0117, 0.0953], ["C", "2i", 0.2823, 0.5832, 0.717], ["C", "2i", 0.3172, 0.6084, 0.4568], ["C", "2i", 0.405, 0.6903, 0.6875], ["C", "2i", 0.4409, 0.7208, 0.4302], ["O", "2i", 0.1315, 0.8107, 0.0454], ["O", "2i", 0.1889, 0.0344, 0.7935], ["O", "2i", 0.2447, 0.0368, 0.5466], ["O", "2i", 0.2669, 0.337, 0.2392], ["O", "2i", 0.2956, 0.4865, 0.0282], ["O", "2i", 0.3675, 0.7462, 0.0908]], "relaxed_in": "r²SCAN+rVV10", "starting_structure": "a measured one from the Crystallography Open Database"}, "values": {"magnetic_order": "ferromagnetic", "kind_of_order_is_decided_in_this_method": false, "net_moment_μB_per_formula_unit": 2.0, "magnetisation_T": 0.036, "site_moments_μB": {"N1": 0.05, "Ni": 1.63, "O1": 0.04, "O2": 0.04}, "list_of_orders": [{"order": "spins opposed in all of the Ni–Ni pairs at 8.44 Å, none at 8.70 Å and all at 9.61 Å", "energy_meV_per_magnetic_atom": -0.1}, {"order": "spins opposed in none of the Ni–Ni pairs at 8.44 Å, all at 8.70 Å and all at 9.61 Å", "energy_meV_per_magnetic_atom": -0.1}, {"order": "spins opposed in all of the Ni–Ni pairs at 8.44 Å, all at 8.70 Å and all at 9.61 Å", "energy_meV_per_magnetic_atom": -0.1}, {"order": "spins opposed in none of the Ni–Ni pairs at 8.44 Å, none at 8.70 Å and all at 9.61 Å", "energy_meV_per_magnetic_atom": -0.1}, {"order": "parallel spins", "energy_meV_per_magnetic_atom": 0}]}, "ground_state": {"method": "r²SCAN+rVV10", "program": "dft", "energy_above_hull_meV_per_atom": 148}, "notes_on_the_results": {"notes": ["By their coarse meshes of k-points, the list's energies can be several meV off.", "Its volume ends 6% smaller than in the measured structure from which it began. The calculation leaves out thermal and zero-point expansion.", "The magnetic order is undecided, since the lowest states are too close to rank with confidence. One of them has opposed spins and no net moment, and the values are for another. The spins lie 8.4 Å or more apart and hardly couple, so they would be paramagnetic at all but the lowest temperatures.", "No state is clearly lower than this one, of those found from nine collinear starts. The list's distances and energies, per Ni, are from rougher runs with fewer k-points, on the structure relaxed from parallel spins. With the full k-points, and relaxed only where that promised a gain, the best other state lies 0.1 meV per Ni lower. That is so slight that parallel spins are shown by convention. In the rougher runs, an opposed order at −0.1 meV per Ni has a gap in r²SCAN+rVV10 that is 0.07 eV wider than parallel spins'. The list leaves out further states, from 0.0 up.", "Removing the spin costs 1.9 eV with no atom moved, so that wasn't relaxed."]}}